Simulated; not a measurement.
{"formula": "Sc2HfAl9", "space_group": "P4/mmm", "property": "phonon-limited electrical resistivity", "method": {"name": "Harmonic phonons and their coupling to the electrons by linear response in r²SCAN, without spin–orbit coupling, and then the Boltzmann equation, whose result our own script scales to the converged plasma energy", "program": "dft", "known_error": "In our tests it gave 0.35 to 1.6 times the measured resistivities of 37 compounds, and typically 0.85 times."}, "notes": ["The mesh of phonons stands for a supercell 12 Å wide. The electrons' smearing of 0.4 eV, with which the phonons were calculated, can hide a weak charge-density wave. For the sums over the Fermi surface, the phonons and their coupling were interpolated onto a much denser mesh.", "The resistivity that is given without an axis is the inverse of the conductivity's mean over directions, the mean free path is a mean too, and the plasma energy a root mean square.", "In our tests on 20 superconductors, λ in r²SCAN was typically 1.5 times the value inferred from experiment."], "caution": "Some of these results are doubtful; see the notes after them.", "structure": {"cell": {"a": 4.08, "c": 12.206}, "sites": [["Sc", "2g", 0, 0, 0.3325], ["Hf", "1a", 0, 0, 0], ["Al", "1c", 0.5, 0.5, 0], ["Al", "2e", 0, 0.5, 0.5], ["Al", "2h", 0.5, 0.5, 0.3329], ["Al", "4i", 0, 0.5, 0.1666]], "relaxed_in": "r²SCAN", "starting_structure": "a calculated one from the Alexandria database"}, "values": {"resistivity_300K_microohm_cm": 9.4, "resistivity_by_axis_300K_microohm_cm": {"a": 9.3, "c": 9.5}, "resistivity_rise_300K_percent_per_K": 0.4, "resistivity_77K_microohm_cm": 0.84, "resistivity_of_8nm_wire_along_best_of_three_axes_300K_microohm_cm": 30, "current_weighted_mean_free_path_300K_nm": 17, "drude_lifetime_300K_fs": 17, "electronic_thermal_conductivity_by_wiedemann_franz_300K_W_per_m_K": 78, "plasma_energy_eV": 5.5, "plasma_energy_by_axis_eV": {"a": 5.6, "c": 5.5}, "root_mean_square_fermi_speed_1e6_m_per_s": 0.8, "states_of_both_spins_at_fermi_level_per_eV_per_atom": 0.31, "electron_phonon_coupling_lambda": 0.26, "transport_electron_phonon_coupling": 0.28, "phonon_energy_below_which_half_of_the_transport_coupling_lies_meV": 30, "phonon_energy_below_which_half_of_the_resistivity_at_77K_lies_meV": 21}, "ground_state": {"method": "r²SCAN", "program": "dft", "energy_above_hull_meV_per_atom": 4, "magnetic_order": "none"}, "notes_on_the_results": {"notes": ["In μΩ cm, the resistivity is 1207 times the transport coupling, λ_tr, over the square of the plasma energy in eV, times 0.90 for how fully 300 K excites the phonons, and times 0.94 for the rest: the current favours the states that scatter least, and the bands change within kT of the Fermi level. The rise with temperature and the value at 77 K are by Ziman's formula, which at 77 K lay 10 to 80% above the full Boltzmann equation in our tests.", "The wire is a square one along a, the best of three directions at right angles, whose walls scatter every electron diffusely. Wires in other directions may differ: in our two tests on cubic metals, they gave up to 7% more in NiAl, and about twice as much in ReO₃.", "The mean free path isn't scaled to the converged plasma energy, and its convergence with the mesh for the Fermi surface wasn't checked. With an eighth of the points on the mesh for the Fermi surface, the resistivity comes out within 1%, and the wire's differs by under 1%. The full mesh's density of states is within 3% of the converged one. The phonons' own mesh wasn't refined. The phonons were calculated directly at none of the wavevectors that would double the primitive cell, so an instability there could be missed."]}, "run_times": {"this_property": ["r²SCAN single point, 2 runs (12 atoms): 8 s (50 k-points) and 22 s (432 k-points) on 4 vCPUs (Intel Xeon).", "r²SCAN relaxation (12 atoms, 243 k-points, 4 steps): 9 s on 16 vCPUs (Intel Xeon).", "r²SCAN DFPT electron–phonon coupling with its ground state, Boltzmann resistivity and Eliashberg equations (12 atoms, 243 k-points, 9-point q-mesh, 4,608-point fine k- and q-mesh): 8.4 min on 60 vCPUs (AMD EPYC).", "Together these used 8.4 vCPU-hours."]}}